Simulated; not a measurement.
{"formula": "Cr2MnNi9", "space_group": "P4/mmm", "property": "orbital make-up of the electronic states", "method": {"name": "r²SCAN, with Löwdin's projections of the states", "program": "our DFT code", "known_error": "In our tests on 61 crystals, our DFT code and VASP agreed within 0.05 eV on a centre and 1 point on a share nine times in ten, but another choice of orbitals often changes a share by 10 to 60% of itself, and typically moves a centre by 0.1 eV, or by 0.3 for an early metal's d and 0.7 for a metal's p."}, "notes": ["Our DFT code projects the states on free atoms' orbitals, made orthogonal by Löwdin's method, and our own script averages over energy, so counts and shares are approximate.", "A shell's centre is the mean energy of the middle 80% of its filled states, over all its element's atoms, and its marks are the means around their 10% and 90% points. Its count includes its share of the bonds, so a formally empty shell has one too.", "Energies are from the Fermi level, and states are counted down to −12 eV, or −17 for Cr 3d. A shell may have gaps between its marks, so its centre is a mean and needn't be a level. Weight in a distant band can pull a mark far out, and the centre too.", "Densities of states are of both spins, and are converged to about 5%, except beside narrow peaks and in dips. Those at the Fermi level are averaged over about 0.1 eV, so beside a steep edge they take in its tail.", "The rest of the states lies in shells that aren't named, such as most elements' outer s, or in no orbital, as between the atoms. Most metals' empty p shells aren't projected on, so their neighbours' counts and shares take in part of that weight.", "The remaining notes are on the crystal's structure and ground state.", "r²SCAN puts the magnetic metals Cr, Fe and Co too low in energy beside many of their compounds, so one that has been made can seem unstable, most of all where that element is among its competing phases.", "r²SCAN can give a metal moments that are too large, or that the real one lacks, and can choose the wrong order."], "values": {"filled_shells": {"Cr 3d": {"electrons_per_atom": 5.1, "centre_eV": -2.12, "lower_mark_eV": -4.5, "upper_mark_eV": -0.3}, "Mn 3d": {"electrons_per_atom": 5.7, "centre_eV": -2.62, "lower_mark_eV": -4.7, "upper_mark_eV": -0.8}, "Ni 3d": {"electrons_per_atom": 8.8, "centre_eV": -2.2, "lower_mark_eV": -4.0, "upper_mark_eV": -0.8}}, "states_at_the_fermi_level_per_eV_per_atom": 1.04, "mean_states_per_eV_per_atom_in_ranges_from_the_fermi_level": {"−1.5 to 0 eV": 1.8, "−0.3 to 0 eV": 0.98, "0 to 0.3 eV": 0.99, "0 to 1.5 eV": 0.52}, "shares_at_the_fermi_level_percent": {"Ni 3d": 64, "Cr 3d": 27, "Mn 3d": 2, "the rest": 7}, "states_at_the_fermi_level_per_eV_per_atom_of_its_element": {"Cr 3d": 1.71, "Mn 3d": 0.25, "Ni 3d": 0.88}}, "structure": {"cell": {"a": 3.533, "c": 10.624}, "sites": [["Cr", "2g", 0, 0, 0.3335], ["Mn", "1a", 0, 0, 0], ["Ni", "1c", 0.5, 0.5, 0], ["Ni", "2e", 0, 0.5, 0.5], ["Ni", "2h", 0.5, 0.5, 0.3345], ["Ni", "4i", 0, 0.5, 0.1681]], "relaxed_in": "r²SCAN", "starting_structure": "a calculated one from the Alexandria database"}, "ground_state": {"method": "r²SCAN", "program": "our DFT code", "energy_above_hull_meV_per_atom": 24, "magnetic_order": "ferromagnetic"}, "notes_on_the_results": {"notes": ["Within 1.5 eV of the Fermi level the density of states, per eV and atom and averaged over about 0.1 eV, is highest (2.67) at −1.05 eV. Within 1.5 eV of the Fermi level it is lowest (0.18) at +1.05 eV."]}, "run_times": {"this_property": ["Our DFT code, r²SCAN single point with density of states (12 atoms, 400 k-points, 2,527-point k-mesh for the density of states, spin-polarised): 84 s on 16 vCPUs (AMD EPYC)."]}}